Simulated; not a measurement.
{"film": "amorphous In–Ga–Zn oxide (In:Ga:Zn = 1:2:1)", "defect": "one added Cl", "series": "Added Cl atoms in amorphous In–Ga–Zn oxide (In:Ga:Zn = 1:2:1), from site to site", "method": "Plane-wave PAW DFT in our DFT code, at the one k-point (¼, ¼, ¼) and at the film's own fixed lattice. r²SCAN found the structures, with the middle of a smooth cutoff at 330 eV in the searches and then at 540 eV. HSE06, DD-PBE0 and HISS are single points at those structures, at 510 eV. DD-PBE0 has 1/ε∞ = 0.287 of exact exchange, by the film's calculated ε∞, and HISS is a double range-separated hybrid. An even number of electrons was relaxed without spin, and then tested for a lower magnetic state in r²SCAN, but not in the hybrids. \"HSE06, relaxed\" is no single point, but has each structure converged again in HSE06. At each charge DFT relaxed starting structures about the site. Where a first round of those gave a form of the wanted sort, with an even number of electrons, a learned potential proposed more. The lowest form of that sort was taken, which needn't be the lowest in the cell. Where hops were searched, it then settled, step by step, into any lower minimum that it reaches with its charge kept, either over less than 0.2 eV or, if that minimum is no hop away, by a way no higher than its lowest hop. The film wasn't annealed about it. Only the ion Cl⁻ was searched, between the film's atoms or in the place of an O that it pushes out. The first starts lay within about 3.5 Å of the chosen O, and were followed wherever they relaxed to. A formation energy has the Fermi level at the same method's conduction edge, counts Cl from ½Cl₂ at rest, and has Kumagai and Oba's correction for a charge's images. The edges are from a 2×2×2 mesh through Γ. Electrons that spread over more than a quarter of the atoms are the band's, and give no value. Atoms' charges and spins, lengths and harmonic wavenumbers are r²SCAN's, the last with all but the defect's own atoms held. A free energy adds the ideal gases, those atoms' modes and an O₂'s spin states, less the chosen O's three modes for each O of the film that those atoms include or replace, and no other change in the film's vibrations or edges. To see whether the glass itself had relaxed, each of r²SCAN's forms was undone and relaxed, which can miss a gain. A form one hop away wasn't, and may include one. It's the end of a hop that was recorded, and others may end lower. In, Ga and Zn count as bonded to O, F or N within 2.65, 2.35 and 2.5 Å, and to Cl within 0.35 more. Two anions are bonded within 2.1 Å, or 2.3 with Cl. A metal's count of O leaves out an added O₂. Its bond to O is broken or made if it passes that length by 0.15 Å on both sides. Coordinates are in Å from the middle of the defect's anions, or from the O that has most of a lone hole, as are a form's distances to the chosen site and to other forms. The film's change leaves out any atom that is added or taken out, with its bonds.", "film's_making": "The film is modelled by 8 cubic, periodic and stoichiometric cells of 171 atoms, with no surface and no hydrogen of their own. A learned potential cooled each from a melt, at 10 K/ps from 1,900 to 700 K, at no pressure. r²SCAN relaxed the cells to zero pressure, though a cube keeps a shear stress of about 1 GPa, and aged them: it put a vacancy (neutral, and +2) or a proton at each O, or a hydride beside each metal atom, relaxed, undid that and relaxed again, and kept any form that was over 0.04 eV lower with no O–O or metal–metal bond. A wider search can still find lower ones. A sputtered or ALD film isn't made so, and its structure may differ.", "known_errors": "At 30 sites of ten such defects in three compositions, r²SCAN's search was repeated with up to twice the starts and other random shakes. Of their 55 forms, 51 kept their energy within 0.05 eV. The other four differed by 0.3 to 0.5 eV (20 to 35% of r²SCAN's mean gap), two each way, so a search can miss a lower form. In cells four times as large, relaxed again in r²SCAN at the lower cutoff and with no new search, 55 formation energies moved by 0.13 eV, and 39 levels by 0.12 (root mean squares; both about 9% of that gap). Those of charged added O, of two holes and of two trapped electrons moved by up to 0.5. At the same structures, 16 r²SCAN levels differed in VASP by 0.04 eV, and 47 formation energies by 0.08 (root mean squares; 3 and 6% of that gap).", "lab_check": "No energy or level of this defect in an amorphous film was compared with a measurement, so those and their trends with composition are unchecked. In crystals, the enthalpies of making ZnCl₂, GaCl₃ and InCl₃ from their metals' oxides and Cl₂, with O₂ given off, were compared with measured ones, at 298 K and with r²SCAN's harmonic modes. HSE06's were 0.06 eV off for each Cl (a root mean square; 25% of these small enthalpies), within our bar of 0.2 eV, r²SCAN's 28%, DD-PBE0's 24% and HISS's 9%. HSE06's changes between metals were off by 12% of the measured changes, within our bar of 50%. None has dispersion, which would lower these open crystals, so errors may cancel there. HSE06's gap of amorphous InGaZnO₄ is 21% under measured ones, and DD-PBE0's and HISS's are 8 to 9% over.", "cell": {"atoms": "In18 Ga36 Zn18 O99", "side_Å": 12.97, "film's_density_g/cm³": 5.66}, "site": "cell 4, site 90, an O that was chosen at random, apart from its cell's others", "cell's_gap_eV": {"r²SCAN": 1.41, "HSE06": 2.56, "DD-PBE0": 3.64, "HISS": 3.5, "HSE06, relaxed": 2.61}, "calculated_static_permittivity_in_the_correction": 12.2, "charges": [{"charge": "−1", "starting_structures": "45", "it_is": "a chloride ion", "its_anions": [{"atom": "Cl", "its_metals_(and_how_many_O_each_has)": "Ga at 2.32 Å (4 O), Zn at 2.70 Å (4 O), Zn at 2.79 Å (4 O)", "Bader_charge_e": -0.68}], "from_the_chosen_site_Å": 4.66, "film's_change": {"furthest_move": "O by 0.73 Å", "move_over_0.5_Å": "2 O", "bonds_broken": "1 In–O", "bonds_made": "2 Ga–O"}, "atoms_within_3.5_Å_xyz": "Cl 0.00 0.00 0.00; Ga 1.53 -1.45 0.97; Zn 0.54 0.87 -2.50; Ga 0.19 2.76 0.01; Zn -2.55 1.02 0.48; O 0.78 -0.67 2.63; O -0.94 -0.39 -2.69; O 1.31 2.21 -1.33; O -1.61 2.40 -0.46; O 0.47 -2.88 0.49; In -1.55 -2.53 0.45; O -2.94 -0.85 -0.01; Zn -0.46 1.06 2.85; O 2.92 -1.17 -0.33; O 0.15 2.60 1.90; O -2.38 0.74 2.45", "its_own_atoms'_wavenumbers_cm⁻¹": [296, 177, 170], "formation_energy_eV": {"r²SCAN": -0.73, "HSE06": -0.6, "DD-PBE0": -1.1, "HISS": -1.07, "HSE06, relaxed": -0.66}, "of_which_the_images'_correction_in_r²SCAN_eV": 0.12, "to_add_for_a_free_energy_eV": {"against": "1 bar of Cl₂", "100 °C": 0.35}}], "note_on_the_runs": "A run of rough relaxations has up to four, with the time of all and the steps of the longest.", "run_times": ["rough r²SCAN relaxations of a search, in our DFT code, 13 runs (171 to 172 atoms): 151 to 2,395 s each on 4 vCPUs (AMD EPYC, Intel Xeon).", "relaxations with a learned potential, and not DFT (172 atoms): 7 s on one shared H100.", "r²SCAN relaxation and single point, in our DFT code (172 atoms): 623 s on 8 vCPUs (Intel Xeon).", "single points in HSE06, DD-PBE0, HISS, with the search for lower states, in our DFT code (172 atoms): 45 s on one H100.", "HSE06 relaxation and single point, in our DFT code (172 atoms): 33 s on one H100.", "r²SCAN force constants by finite differences, in our DFT code, 2 runs (171 to 172 atoms): 280 to 403 s each on 8 vCPUs (AMD EPYC, Intel Xeon).", "the molecule Cl₂ in each method, with its modes, in our DFT code (2 atoms): 184 s on 8 vCPUs (Intel Xeon).", "rough r²SCAN relaxations of a search, in our DFT code (171 atoms): 12 s on one H200.", "r²SCAN relaxation and single point, in our DFT code (171 atoms): 13 s on one H200.", "single points in HSE06, DD-PBE0, HISS, with the search for lower states, in our DFT code (171 atoms): 73 s on one H200.", "HSE06 relaxation and single point, in our DFT code (171 atoms): 22 s on one H200.", "single points in r²SCAN, HSE06, DD-PBE0, HISS, with the search for lower states, in our DFT code (171 atoms): 143 s on one H200.", "single points in HSE06, with the search for lower states, in our DFT code (171 atoms): 35 s on one H200."]}